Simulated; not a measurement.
{"formula": "Li4Ce3Ge4", "space_group": "Immm", "property": "a calculation that gave no result", "of": {"calculation": "a metal's optical spectrum", "settings": {"wavelength": 633, "thickness": 10, "windows": true}}, "method": {"name": "a metal's optical spectrum, for the crystal as relaxed in r²SCAN", "program": "dft"}, "notes": ["The remaining notes are on the crystal's structure and ground state.", "r²SCAN leaves the 4f electron of trivalent Ce at the Fermi level, which can make an insulator a metal. A partly filled 4f shell has several states in r²SCAN, and a calculation can end in one that is up to 0.1 eV per atom above the lowest.", "r²SCAN can give a metal moments that are too large, or that the real one lacks, and can choose the wrong order."], "caution": "The crystal's structure or ground state is in some doubt; see the notes after the results.", "structure": {"cell": {"a": 4.458, "b": 6.872, "c": 14.715}, "sites": [["Li", "8l", 0, 0.3102, 0.3291], ["Ce", "2a", 0, 0, 0], ["Ce", "4j", 0.5, 0, 0.3672], ["Ge", "4h", 0, 0.1831, 0.5], ["Ge", "4i", 0, 0, 0.213]], "relaxed_in": "r²SCAN", "starting_structure": "a measured one from the Crystallography Open Database"}, "ground_state": {"method": "r²SCAN", "program": "dft", "energy_above_hull_meV_per_atom": 0, "magnetic_order": "antiferromagnetic", "kind_of_order_is_decided_in_this_method": false}, "notes_on_the_results": {"notes": ["It was stopped before it finished.", "The remaining notes are on the crystal's structure and ground state.", "The magnetic order is undecided, since the lowest states are too close to rank with confidence.", "The magnetic order is in doubt, since the runs that ranked the orders may have filled the orbitals differently.", "In its magnetic order, a distortion shifts atoms by up to 0.02 Å, which is averaged out in the structure that is given."]}, "run_times": {"this_calculation": ["r²SCAN single point with independent-particle optics, with its SCF unconverged, 2 runs (22 atoms, 216 k-points, 201 empty bands, spin-polarised): 18 to 35 min each on 16 vCPUs (AMD EPYC).", "r²SCAN single point with independent-particle optics, out of memory (22 atoms, 216 k-points, 201 empty bands, spin-polarised): 3 s on 32 vCPUs (AMD EPYC).", "Together these used 14 vCPU-hours."]}}